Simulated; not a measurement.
{"formula": "WCoRu", "space_group": "Ima2", "property": "relaxed structure and formation energy", "method": {"name": "r²SCAN", "program": "dft", "known_error": "On magnetic metals in our tests, it missed measured formation enthalpies by 0.08 eV per atom and volumes by 2% on average. Its competing phases and elements may have used any of our builds. Put on one zero, their energies agreed within 0.13 meV per atom in nine of ten, but about one magnetic run in fifty ended in another state."}, "notes": ["A learned potential took the relaxation's first steps, and DFT finished it. No distortion of lower symmetry was looked for, except any that an order of spins or orbitals brings, so the crystal may be unstable against one.", "The values with spin–orbit coupling rest on a further run, with no atom moved and the spins started along c. All the others leave it out.", "The hull is built from a list of measured and predicted phases of these elements, in the same method. Most of those were relaxed by a learned potential and then loosely by DFT, which in a few left the potential's cell as it was.", "In our tests the cohesive energies of 22 transition metals missed by 0.4 eV per atom on average, and a compound carries its elements' errors in proportion.", "The states at the Fermi level are averaged over about 0.1 eV.", "The formation energy is relative to bcc W, ferromagnetic fcc Co (lower in r²SCAN than its usual form) and hcp Ru.", "Our list of phases has no other structure of this formula, so none was compared.", "r²SCAN puts the magnetic metals Cr, Fe and Co too low in energy beside many of their compounds, so one that has been made can seem unstable, most of all where that element is among its competing phases. In our tests, the formation energies of CoSb, Co₂P, Zr₂Co, HfCo₂, FeGe, FeSi and Cr₃Si lay about 0.1 to 0.2 eV per atom above measured ones, but those of Pt's alloys with Cr or Fe (CrPt₃, FePt, FePt₃ and Fe₃Pt) lay about as far below."], "caution": "Some of these results are doubtful; see the notes after them.", "structure": {"cell": {"a": 4.667, "b": 5.905, "c": 5.768}, "sites": [["W", "4b", 0.25, 0.1536, 0], ["Co", "4a", 0, 0, 0.3493], ["Ru", "4b", 0.25, 0.652, 0.2067]], "relaxed_in": "r²SCAN", "before_relaxation": {"source": "a calculated one from the Alexandria database", "space_group": "Ima2", "cell": {"a": 4.697, "b": 5.968, "c": 5.805}, "sites": [["W", "4b", 0.25, 0.1524, 0], ["Co", "4a", 0, 0, 0.3506], ["Ru", "4b", 0.25, 0.6532, 0.2061]]}}, "values": {"formation_energy_eV_per_atom": 0.097, "energy_above_hull_meV_per_atom": 119, "cohesive_energy_eV_per_atom": 6.23, "band_gap_eV": 0.0, "states_at_fermi_level_per_eV_per_atom": 0.81, "unenhanced_sommerfeld_coefficient_mJ_per_K2_per_mol_of_atoms": 1.9, "density_g_per_cm3": 14.37, "volume_Å3_per_atom": 13.25, "magnetic_order": "ferromagnetic", "kind_of_order_is_decided_in_this_method": false, "net_moment_μB_per_formula_unit": 0.5, "formation_energy_with_spin_orbit_eV_per_atom": 0.104, "band_gap_with_spin_orbit_eV": 0.0, "states_at_fermi_level_with_spin_orbit_per_eV_per_atom": 0.83, "dimensions_of_bonding": 3, "is_polar": true, "nearest_neighbours_Å": {"Co–Co": 2.33, "W–Ru": 2.47}, "neighbours": {"W": "7 Ru (1 at 2.47 and 6 at 2.86 to 3.19 Å), 4 Co (2 at 2.50 and 2 at 2.51 Å) and 4 W (2 at 2.96 and 2 at 3.10 Å)", "Co": "2 Co at 2.33 Å, 4 W (2 at 2.50 and 2 at 2.51 Å) and 4 Ru (2 at 2.50 and 2 at 2.53 Å)", "Ru": "7 W (1 at 2.47 and 6 at 2.86 to 3.19 Å), 4 Co (2 at 2.50 and 2 at 2.53 Å) and 4 Ru (2 at 2.94 and 2 at 3.11 Å)"}, "lowest_mixture_of_other_formulas": [{"formula": "WRu3", "space_group": "P6_3/mmc", "share_of_atoms": 0.444, "formation_energy_eV_per_atom": -0.051, "structure_is_from": "the Materials Project"}, {"formula": "Co", "share_of_atoms": 0.333}, {"formula": "W", "share_of_atoms": 0.222}], "energy_above_that_mixture_meV_per_atom": 119}, "notes_on_the_results": {"notes": ["The magnetic order is undecided, since the lowest states are too close to rank with confidence. DFT often gives a metal weak moments that the real one lacks, so this one's may not be real."]}, "run_times": {"relaxation_and_ground_state": ["The learned potential PET-OMat, first guess at the structure, which DFT may not use (6 atoms): 11 s on 4 vCPUs (AMD EPYC).", "r²SCAN single point, 6 runs: from 10 s (6 atoms, 360 k-points, light settings) to 35 s (12 atoms, 180 k-points, spin-polarised, light settings) on 4 vCPUs (AMD EPYC), summing to 2.1 min.", "r²SCAN single point, 9 runs (spin-polarised): from 11 s (6 atoms, 1,440 k-points) to 1.7 min (24 atoms, 360 k-points) on 16 vCPUs (AMD EPYC), summing to 4.7 min.", "r²SCAN relaxation, 3 runs (spin-polarised): from 15 s (6 atoms, 500 k-points, 6 steps) to 2.8 min (24 atoms, 360 k-points, 5 steps) on 16 vCPUs (AMD EPYC), summing to 3.4 min.", "r²SCAN single point with band energies (6 atoms, 1,440 k-points, bands at 390 k-points, spin-polarised): 27 s on 16 vCPUs (AMD EPYC).", "r²SCAN single point with density of states (6 atoms, 7×7×7 k-mesh, 14×14×14 k-mesh for the density of states, spin-polarised): 19 s on 16 vCPUs (AMD EPYC).", "r²SCAN+SOC single point with density of states (6 atoms, 7×7×7 k-mesh, 14×14×14 k-mesh for the density of states): 45 s on 16 vCPUs (AMD EPYC).", "Together these used 2.7 vCPU-hours."]}}